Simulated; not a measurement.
{"formula": "Ca2NiO4", "space_group": "I4/mmm", "property": "surface energy and work function", "of": {"face": "(0 0 1)", "termination": "O, with Ca at 0.23 Å beneath it as cut"}, "method": {"name": "r²SCAN on a slab", "program": "dft", "known_error": "In our r²SCAN tests on four faces of Fe and Ni, work functions were 0.25 to 1.0 eV too low, and Fe's mean surface energy matched measurement; other magnets' are untested."}, "notes": ["The slab was started in the crystal's magnetic order, and no other was tried at the face.", "The surface stress is rough: in our test on one face of a metal, it went from 0.8 to 1.9 N/m with the mesh and the thickness.", "The cut breaks 14.8 Ca–O (2.28 Å) bonds per nm², for the two new faces together.", "The slab's atoms weren't shaken in DFT, so any distortion that orders the orbitals at the face may have been missed. In our tests with a U on six faces whose ions have a choice of orbitals, shaking lowered two surface energies, by 12 and 23%.", "The slab is bare and stoichiometric. A learned potential (PET-OMat) chose its cut and starting positions, from which r²SCAN relaxed it. A reconstruction may have been missed, and no other thickness was tried.", "The remaining notes are on the crystal's structure and ground state.", "Without a U, r²SCAN can turn an insulating oxide or halide with moments into a metal.", "r²SCAN can give a metal moments that are too large, or that the real one lacks, and can choose the wrong order."], "caution": "Some of these results are doubtful; see the notes after them.", "values": {"surface_energy_J_per_m2": 0.84, "work_function_eV": 4.56, "tensile_surface_stress_averaged_over_directions_N_per_m": 1.9, "outer_atoms_move_out_from_slab_middle_A": {"O": 0.01}}, "structure": {"cell": {"a": 3.68, "c": 11.655}, "sites": [["Ca", "4e", 0, 0, 0.3579], ["Ni", "2a", 0, 0, 0], ["O", "4c", 0, 0.5, 0], ["O", "4e", 0, 0, 0.162]], "relaxed_in": "r²SCAN", "starting_structure": "a calculated one from the Open Quantum Materials Database", "slab": {"atoms": 14, "thickness_A": 11.7, "surface_cell": {"a": 3.68, "b": 3.68, "gamma": 90.0}}}, "ground_state": {"method": "r²SCAN", "program": "dft", "energy_above_hull_meV_per_atom": 65, "magnetic_order": "ferromagnetic", "kind_of_order_is_decided_in_this_method": false}, "notes_on_the_results": {"notes": ["In r²SCAN+U (U = 2.4 eV on Ni) the crystal is a metal. Here it's relaxed and cut without the U, which our slabs keep only for closed shells, or for magnets with a clear gap. The slab's d or f electrons may still have settled in other orbitals than the crystal's, which isn't checked directly.", "The remaining notes are on the crystal's structure and ground state.", "Another structure of this formula, one built by analogy with a form of Ca₂MnO₄, in space group I4_1/acd, lies 32 meV per atom below the crystal.", "The magnetic order is undecided, since the lowest states are too close to rank with confidence."]}, "run_times": {"this_property": ["The learned potential PET-OMat, first guess at the structure, which DFT may not use (7 atoms): 14 s on 4 vCPUs (AMD EPYC).", "The learned potential PET-OMat, screening and relaxations of candidate slabs, 3 runs (at most 96 atoms): from 59 s (1 face) to 5.8 min (13 faces) on 16 vCPUs (AMD EPYC), summing to 8.4 min.", "r²SCAN relaxation in a fixed cell, 4 runs (spin-polarised, cell with vacuum): from 23 s (14 atoms, 100 k-points, 6 steps) to 4.9 min (56 atoms, 30 k-points, 13 steps) on 16 vCPUs (AMD EPYC), summing to 8.8 min.", "r²SCAN single point, 8 runs (spin-polarised): from 20 s (14 atoms, 225 k-points, cell with vacuum) to 3.4 min (56 atoms, 60 k-points, cell with vacuum) on 16 vCPUs (AMD EPYC), summing to 12 min.", "Together these used 7.8 vCPU-hours.", "These runs were for 4 cuts of its faces together."]}}